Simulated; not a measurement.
{"formula": "Mg4ZnSe5", "space_group": "R3m", "property": "point defect", "of": {"defect": "N on Se's site", "site": ["Se", "3a", 0, 0, 0.7514]}, "method": {"name": "r²SCAN+rVV10 supercell at one k-point, searched from several starting structures in PBEsol, corrected for its size, and set against HSE06's band edges", "program": "VASP 6.6.1, with our DFT code for the band edges and the permittivity, and pydefect 0.10.1 for the correction", "known_error": "Twenty-four acceptors' levels were 0.26 eV from measured ones on average, and mostly too deep, and localised holes were up to 0.8 eV too deep; formation energies were 0.5 eV off for Schottky and Frenkel pairs, nearly all in halides, and a like calculation of neutral oxygen vacancies was 0.8 eV off."}, "notes": ["N₂ is taken as no richer than at 1000 K and 1 bar, and all else is at 0 K.", "The remaining notes are on the crystal's structure and ground state.", "The gap in r²SCAN+rVV10 is typically 20 to 30% too narrow, by our tests."], "caution": "Some of these results are doubtful; see the notes after them.", "values": {"host_band_gap_eV": 3.05, "stable_charges": [0, -1], "further_charges_may_be_stable": true, "transition_levels": [{"charges": "0/-1", "above_valence_band_eV": 0.75, "below_conduction_band_eV": 2.3, "kind": "hole localised at the defect"}], "formation_energy_with_fermi_level_at_valence_band_top_eV": {"+2": 2.72, "+1": 2.73, "0": 2.42, "-1": 3.16}, "formation_energy_with_fermi_level_in_mid_gap_eV": 1.64, "growth_for_these_energies": {"favours_the_defect": "most", "chemical_potentials_from_elements_at_0_K_eV": {"N": -1.03, "Se": -1.66}, "in_equilibrium_with": ["the phases into which the crystal would decompose, in its place", "N₂ gas at 1000 K and 1 bar", "elemental Zn", "solid ZnSe from the Materials Project"]}, "unpaired_electrons": {"0": 1, "-1": 0}}, "structure": {"cell": {"a": 4.146, "c": 50.966}, "sites": [["Mg", "3a", 0, 0, 0], ["Mg", "3a", 0, 0, 0.1979], ["Mg", "3a", 0, 0, 0.4011], ["Mg", "3a", 0, 0, 0.5989], ["Zn", "3a", 0, 0, 0.7994], ["Se", "3a", 0, 0, 0.1475], ["Se", "3a", 0, 0, 0.3508], ["Se", "3a", 0, 0, 0.5486], ["Se", "3a", 0, 0, 0.7514], ["Se", "3a", 0, 0, 0.9497]], "relaxed_in": "r²SCAN+rVV10", "starting_structure": "a calculated one from the Alexandria database"}, "ground_state": {"method": "r²SCAN+rVV10", "program": "our DFT code", "energy_above_hull_meV_per_atom": 30, "magnetic_order": "none"}, "notes_on_the_results": {"notes": ["Charges from +3 to −1 were calculated, in a supercell of 70 atoms whose images lie 11.0 Å apart. There, at one mean-value k-point, away from Γ, VASP relaxed 18 defect structures with PBEsol, and then, with r²SCAN+rVV10, the best at each charge that the defect held. A relaxation stops, often at its first step in the second functional, once it is predicted to gain under 4 meV more in the first or 8 meV in the second, and that gain is counted. One that runs out of steps may have up to 50 meV left. The size correction (after Kumagai and Oba) uses a static permittivity of 7.0 to 7.3 by axis. Of three sites it is on the one that is lowest at a charge of −1, by 0.04 and 0.06 eV in PBEsol. Its other charges were started only there, and on another site its levels may differ. Of the five sites that Se has, only three were calculated.", "Aligned by the mean electrostatic potential, HSE06's valence-band top lies 0.35 eV below r²SCAN+rVV10's, and its conduction-band bottom 0.16 eV above r²SCAN+rVV10's, whose gap is 2.53 eV with the supercell's settings. Unless it is said below, a deep level stays put while those edges move, so its depth changes by that edge's shift.", "At the level (0/−1) the hole is localised on a single N (one with 3 Mg and 1 Zn neighbours). Its energy is taken from the orbital that it empties, in the distorted cell with that orbital filled, since r²SCAN would spread it out, and moves with the valence-band top from r²SCAN to HSE06. In our tests holes that spread this far over their neighbours came out 0.2 to 0.3 eV too deep in a cell of the usual size. It isn't known whether the defect can turn positive, since no starting structure put a second hole into the first one's distortion.", "At a charge of −1, it has 1 Zn at 1.94 Å and 3 Mg at 2.02 Å, where Se had 1 Zn at 2.45 Å and 3 Mg at 2.55 Å. At a charge of 0 the defect has the localised hole. 54% of its orbital is on one N. The N's bond to Zn, of 1.94 Å, lengthens by 0.04 Å, and its 3 bonds to Mg, of 2.02 Å, lengthen by between 0.07 and 0.13 Å.", "At a charge of +1 it or the atoms near it can rearrange, but the best such structure that was found misses being stable by 0.31 eV where it comes nearest: it has 1 Zn at 1.98 Å, 1 Se at 2.01 Å and 2 Mg at 2.11 Å, where Se had 1 Zn at 2.45 Å and 3 Mg at 2.55 Å (of which 1 Mg is now 4.48 Å away), and lies 1.3 Å off the site, and one Se atom has moved 0.9 Å towards the defect's site.", "These energies put the crystal 30 meV per atom above its competing phases of other formulas, which is within the functional's error, so it is taken as level with them, which narrows the chemical potentials' range or fixes them.", "The following capture's numbers are only for information, and aren't settled, since the carrier is loosely trapped, and in GaN such a one's emission came out 0.8 eV too low. At a charge of 0 the defect can capture an electron from the conduction-band bottom, which frees 2.30 eV. The atoms then move, by 2.0 amu^½ Å in mass-weighted distance, and give 0.44 eV to phonons, so the emission peaks at 1.86 eV. Of that relaxation, 0.11 eV is the correction for the cell's size, mostly for the ions' polarisation beyond it. The motion and its forces are only those within the cell. By the forces that set off that motion, the phonons' mean energy is 41 meV, and so the Huang–Rhys factor is 11. That makes the band 0.31 eV wide at half its height in the cold, and 0.39 eV at 300 K. The two states' parabolas cross 2.0 eV up, which is the classical barrier to capture without light. Any error in HSE06's gap passes into these energies.", "Only the nearest neighbours are listed, so longer bonds may be left out. HSE06 often makes so wide a gap too narrow, by a few tenths of an eV or, in the widest, by over 2 eV, so levels may lie further from one edge or both than is given, and one just inside the true gap may be missed. The edges' error also passes into the formation energies of charged states, and of those with a shallow or localised carrier."]}, "run_times": {"this_property": ["Our DFT code, r²SCAN single point, 2 runs (10 atoms): 6 s (49 k-points) and 10 s (196 k-points) on 4 vCPUs (AMD EPYC 9R45).", "Our DFT code, r²SCAN single point with band energies, 3 runs (10 atoms): from 6 s (49 k-points, bands at 3 k-points) to 13 s (49 k-points, bands at 28 k-points) on 4 vCPUs, summing to 28 s.", "Our DFT code, HSE06 single point (10 atoms, 49 k-points): 31 s on 16 vCPUs (Intel Xeon).", "Our DFT code, r²SCAN DFPT Γ-point phonons, permittivity and Born charges with their ground state (10 atoms, 100 k-points, further k-points of its own for the field's response): 3.6 min on 4 vCPUs (Intel Xeon).", "pydefect, finite-size charge corrections, 28 runs: 2 to 5 s each on 4 vCPUs (AMD EPYC), summing to 67 s.", "Its runs, timed or not, include those on the perfect crystal, and any on an element, but not those behind its hull of competing phases."]}}